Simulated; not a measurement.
{"material": "amorphous Zn₅₀Sn₂₉Ga₂₁ oxide", "family": "amorphous oxide semiconductors", "design": {"base": "Zn", "second": "Ga", "second_percent": 21, "third": "Sn", "third_percent": 29, "fourth": null, "fourth_percent": 0}, "nominal_atomic_percent": {"Ga": 8.77, "O": 58.25, "Sn": 12.11, "Zn": 20.88}, "method": "One cell of this glass, which learned potentials quenched from the melt and DFT then relaxed. One cell's values scatter about the glass's. Springs kept the hot anions from pairing. So fast a quench leaves more disorder than a real glass has, and the composition may really crystallise or unmix. VASP then calculated the cells in r²SCAN+rVV10 at one k-point, without spin. A cell counts as relaxed if no force is over 0.15 eV/Å. A learned potential proposes how the ions follow a strain or a field, and directions in which it slides are pinned. That can leave one cell's modulus a fifth too high. The moduli are Voigt's averages, an upper bound. Neighbours are counted within 1.32 times the cation's usual distance to its three nearest anions, and their means are over the cations. The mean bond length averages each kind of bond's median. The formation energy is from the elements' crystals and molecules, whose runs had their own cutoff and k-meshes, with no correction. The electrons' responses are plain r²SCAN's. ε∞ is from our DFT code, by perturbation theory on a 3×3×3 mesh, with the cells as VASP had relaxed them. The ions' part of κ is VASP's, with Born charges from a finite field at one k-point. The spectrum is VASP's, of independent electrons on a 3×3×3 mesh, with the empty bands raised by HSE06's shift. Tauc's line is fitted where α is 30,000 to 200,000 per cm, and no gap is given where it ends well below the cells' lowest transitions. The index is at 633 nm, from our DFT code's ε∞, with that spectrum's dispersion.", "check_against_measurements": {"summary": "Against measurements on dense films and bulk glasses of oxides and oxynitrides, this method's mean error, and its root-mean-square error in a change, were: density 1% low and 5% (45 cases); Young's modulus 18% low and 21% (29 cases); index 1% high and 3% (34 cases); dielectric constant κ 3% low and 37% (76 cases); Tauc gap 13% low and 23% (31 cases, and 1 with no value). Over amorphous materials of all sorts, they were 1% high and 2% for 50 bond lengths, and 1% high and 13% for 53 coordination numbers. No formation energy or thermal conductivity was compared. Those cases had ε∞ from VASP's finite field at one k-point, so the index and κ with our DFT code's ε∞ haven't been compared with measurements.", "properties": {"density": {"bar": "met", "least_change_taken_as_resolved": "12%"}, "Young's modulus": {"bar": "missed, with an error in a change of 21% (23% among films), against a bar of 11% and 64% for predicting no change", "least_change_taken_as_resolved": "26%"}, "refractive index": {"bar": "missed, with an error in a change of 4.1% among films, against a bar of 3.5% and 19% for predicting no change", "least_change_taken_as_resolved": "7%"}, "dielectric constant κ": {"bar": "missed, with an error in a change of 37% (45% among films), against a bar of 15% and 90% for predicting no change", "least_change_taken_as_resolved": "57%"}, "mean bond length": {"bar": "missed, with an error in a change of 2.7% among films, against a bar of 2% and 22% for predicting no change", "least_change_taken_as_resolved": "4%"}, "mean coordination number": {"bar": "missed, with an error in a change of 13% (15% among films), against a bar of 10% and 69% for predicting no change", "least_change_taken_as_resolved": "17%"}}}, "atoms_in_the_cell": {"Ga": 10, "O": 60, "Sn": 12, "Zn": 21}, "density_g_per_cm3": 5.811, "youngs_modulus_gpa": 101.434, "mean_coordination": 4.837, "mean_bond_length_angstrom": 1.996, "formation_energy_ev_per_atom": -1.718, "static_dielectric_constant": 14.167, "refractive_index": 2.082, "bulk_modulus_gpa": 91.483, "shear_modulus_gpa": 38.562, "electronic_dielectric_constant": 4.081, "hse06_gap_between_levels_at_gamma_ev": 1.964, "failures": [], "structure_from_the_learned_potential": {"cubic_cell_side_angstrom": 10.854, "positions_angstrom": {"Ga": [[9.43, 10.773, 3.866], [8.848, 6.599, 5.137], [6.134, 5.424, 4.539], [10.444, 4.362, 4.178], [6.706, 1.408, 3.65], [3.428, 4.136, 0.118], [0.87, 6.756, 5.859], [9.203, 9.144, 6.727], [1.424, 1.737, 4.138], [5.276, 2.322, 8.861]], "O": [[2.588, 10.177, 6.882], [3.835, 7.882, 0.411], [9.115, 4.813, 5.402], [4.747, 8.848, 5.884], [8.799, 7.092, 0.707], [3.37, 10.181, 3.781], [6.412, 4.135, 5.798], [9.869, 9.784, 2.383], [2.341, 3.064, 3.149], [8.584, 1.539, 3.664], [1.634, 0.151, 10.316], [7.987, 4.412, 0.339], [2.835, 1.7, 5.46], [6.261, 0.773, 9.49], [5.081, 2.088, 4.108], [8.609, 9.391, 4.923], [5.065, 3.337, 10.562], [2.021, 3.024, 0.306], [10.584, 10.111, 7.361], [0.307, 2.934, 5.116], [5.269, 1.723, 6.981], [1.735, 5.594, 1.541], [6.818, 7.583, 9.208], [8.669, 2.074, 7.293], [1.271, 0.862, 2.354], [0.336, 6.086, 10.319], [4.633, 9.446, 9.07], [7.586, 9.799, 7.393], [6.714, 2.507, 1.962], [5.957, 6.213, 0.547], [6.805, 3.354, 8.608], [8.466, 1.643, 0.202], [9.626, 6.746, 3.505], [2.63, 7.321, 6.223], [6.618, 10.816, 2.495], [6.396, 0.109, 5.167], [0.083, 0.421, 4.867], [1.115, 5.48, 4.459], [6.882, 5.294, 2.882], [3.547, 1.65, 9.068], [4.293, 4.949, 4.598], [1.958, 8.244, 9.088], [4.203, 4.585, 1.782], [1.043, 5.451, 7.264], [9.978, 4.095, 2.383], [5.527, 8.474, 3.254], [7.097, 9.733, 0.194], [3.381, 6.968, 3.143], [3.247, 5.627, 9.898], [10.129, 9.803, 10.5], [10.492, 3.36, 9.944], [1.235, 8.486, 1.439], [1.094, 8.371, 4.598], [4.456, 6.859, 7.971], [3.328, 3.844, 7.1], [0.969, 2.02, 7.733], [8.776, 5.029, 8.543], [7.03, 7.002, 5.238], [9.925, 7.425, 6.431], [4.403, 0.592, 0.996]], "Sn": [[8.52, 3.154, 9.616], [3.451, 8.58, 7.653], [6.548, 8.974, 4.889], [0.561, 10.361, 1.078], [4.581, 3.2, 5.699], [6.653, 9.595, 9.133], [6.148, 4.295, 1.222], [4.982, 6.962, 9.867], [2.754, 5.028, 3.201], [1.92, 7.105, 0.077], [3.235, 8.34, 4.505], [6.609, 0.833, 0.664]], "Zn": [[3.621, 0.022, 10.12], [7.117, 1.043, 6.825], [1.012, 9.904, 5.836], [4.95, 7.139, 1.962], [1.413, 3.598, 6.613], [8.707, 5.783, 2.05], [8.776, 8.939, 0.758], [0.073, 7.967, 2.912], [1.207, 2.081, 9.652], [2.886, 1.825, 1.661], [4.328, 0.405, 5.135], [8.819, 2.618, 1.911], [2.756, 1.226, 7.392], [10.339, 1.481, 6.6], [4.753, 10.126, 2.404], [3.002, 5.57, 7.82], [10.67, 5.265, 8.714], [0.377, 4.413, 0.693], [8.157, 6.254, 10.007], [7.981, 3.996, 6.92], [0.578, 9.659, 9.07]]}}, "structure_relaxed_by_dft": {"cubic_cell_side_angstrom": 10.838, "positions_angstrom": {"Ga": [[9.404, 10.767, 3.861], [8.833, 6.593, 5.133], [6.121, 5.418, 4.535], [10.421, 4.348, 4.169], [6.703, 1.428, 3.653], [3.418, 4.134, 0.123], [0.873, 6.74, 5.851], [9.195, 9.126, 6.721], [1.416, 1.728, 4.131], [5.247, 2.325, 8.842]], "O": [[2.583, 10.162, 6.871], [3.839, 7.885, 0.416], [9.088, 4.799, 5.393], [4.743, 8.862, 5.879], [8.795, 7.08, 0.701], [3.37, 10.174, 3.772], [6.401, 4.097, 5.769], [9.839, 9.777, 2.369], [2.341, 3.065, 3.146], [8.585, 1.568, 3.667], [1.626, 0.142, 10.3], [7.979, 4.384, 0.325], [2.827, 1.693, 5.452], [6.263, 0.779, 9.464], [5.055, 2.082, 4.081], [8.605, 9.371, 4.915], [5.053, 3.31, 10.562], [2.012, 3.017, 0.322], [10.567, 10.111, 7.349], [0.296, 2.924, 5.121], [5.25, 1.706, 6.967], [1.733, 5.595, 1.537], [6.821, 7.579, 9.184], [8.658, 2.071, 7.352], [1.265, 0.859, 2.35], [0.334, 6.079, 10.295], [4.63, 9.432, 9.054], [7.567, 9.782, 7.373], [6.704, 2.505, 1.955], [5.961, 6.198, 0.527], [6.766, 3.384, 8.593], [8.45, 1.623, 0.191], [9.617, 6.73, 3.5], [2.636, 7.314, 6.21], [6.632, 10.803, 2.5], [6.406, 0.124, 5.165], [0.074, 0.419, 4.864], [1.116, 5.464, 4.451], [6.878, 5.281, 2.873], [3.521, 1.644, 9.066], [4.275, 4.948, 4.6], [1.967, 8.239, 9.074], [4.206, 4.603, 1.783], [1.056, 5.435, 7.256], [9.973, 4.083, 2.367], [5.538, 8.454, 3.255], [7.056, 9.709, 0.203], [3.382, 6.964, 3.134], [3.249, 5.629, 9.885], [10.087, 9.8, 10.47], [10.475, 3.342, 9.924], [1.232, 8.49, 1.424], [1.09, 8.359, 4.584], [4.467, 6.846, 7.952], [3.339, 3.828, 7.106], [0.96, 2.02, 7.724], [8.767, 5.012, 8.521], [7.012, 6.995, 5.245], [9.923, 7.409, 6.43], [4.406, 0.587, 0.993]], "Sn": [[8.504, 3.125, 9.57], [3.452, 8.563, 7.635], [6.543, 8.971, 4.897], [0.535, 10.356, 1.069], [4.56, 3.184, 5.676], [6.648, 9.588, 9.118], [6.144, 4.286, 1.212], [4.98, 6.974, 9.852], [2.748, 5.029, 3.195], [1.914, 7.1, 0.077], [3.227, 8.334, 4.492], [6.591, 0.833, 0.667]], "Zn": [[3.604, 0.004, 10.113], [7.105, 1.047, 6.84], [1.009, 9.888, 5.822], [4.965, 7.117, 1.965], [1.421, 3.588, 6.602], [8.695, 5.776, 2.044], [8.744, 8.924, 0.77], [0.071, 7.962, 2.901], [1.219, 2.077, 9.639], [2.894, 1.819, 1.672], [4.331, 0.388, 5.151], [8.811, 2.619, 1.885], [2.739, 1.219, 7.384], [10.315, 1.483, 6.598], [4.765, 10.102, 2.399], [3.008, 5.555, 7.816], [10.666, 5.219, 8.702], [0.365, 4.408, 0.694], [8.151, 6.233, 9.983], [7.955, 4.013, 6.91], [0.573, 9.65, 9.051]]}}, "run_times": ["r²SCAN response to a field in our DFT code, 4 runs (96 to 103 atoms): 27 to 32 s each on one H100."]}